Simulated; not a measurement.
{"formula": "Zn2SnSb2", "space_group": "I4cm", "property": "Mössbauer parameters", "of": {"nucleus": "119Sn"}, "method": {"name": "r²SCAN+rVV10", "program": "dft", "known_error": "In our tests its isomer shifts missed 27 measured ones by 0.12 mm/s on average, and its splittings were typically a quarter off, and too large for tin(II)."}, "notes": ["The parameters are for atoms at rest. Velocities are for the γ ray of 23.87 keV. The splitting has the sign of eQVzz, for the excited level's tabulated quadrupole moment Q of −132 mb (Stone, IAEA, INDC(NDS)-0833, 2021).", "The isomer shift is against CaSnO₃ or SnO₂, from the density at the nucleus by a straight line that is fitted to the measured shifts of 27 sites. How well it ranks similar crystals hasn't been tested.", "Spin–orbit coupling is left out, which can move the gradients at and beside Sn and Sb. In our tests it moved some heavy elements' by next to nothing, and Bi's in Bi₂Se₃ by over half."], "values": {"sites": {"Sn": {"isomer_shift_mm_per_s": 3.0, "quadrupole_splitting_mm_per_s": 0.5, "Vzz_1e21_V_per_m2": -5.98, "asymmetry": 0, "Vzz_axis": "along c (towards a neighbouring Sn)"}}}, "structure": {"cell": {"a": 8.463, "c": 6.991}, "sites": [["Zn", "8c", 0.1145, 0.6145, 0], ["Sn", "4a", 0, 0, 0.0719], ["Sb", "8c", 0.1768, 0.6768, 0.6431]], "relaxed_in": "r²SCAN+rVV10", "starting_structure": "a calculated one from the Alexandria database"}, "ground_state": {"method": "r²SCAN+rVV10", "program": "dft", "energy_above_hull_meV_per_atom": 112, "magnetic_order": "none"}, "notes_on_the_results": {"notes": ["By Löwdin's projections, Sn's valence shell holds 1.76 s and 2.23 p electrons, of which the p orbital along the axis of Vzz holds 0.81 electrons, and the two across it 0.71 each on average. These counts move charge from anions to cations, so they compare only between sites with like neighbours, and to about 0.03 electron. In our tests an imbalance of under 0.2 electron followed the gradient poorly. In a few test crystals an s electron was worth about +3.6 mm/s of shift, and a p electron −0.4."]}, "run_times": {"this_property": ["r²SCAN+rVV10 single point with electric field gradients, 2 runs (10 atoms): 12 s (9×9×9 k-mesh) and 17 s (12×12×12 k-mesh) on 16 vCPUs (AMD EPYC).", "r²SCAN+rVV10 single point (10 atoms, 7×7×7 k-mesh): 70 s on 4 vCPUs (Intel Xeon).", "Together these used 12 vCPU-minutes."]}}